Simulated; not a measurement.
{"formula": "Ti4GeSi7", "space_group": "I2_12_12_1", "property": "surface energy and work function", "of": {"face": "(0 1 1)", "terminations": ["TiSi2, with TiSi2 at 0.82 Å and TiGeSi at 1.60 Å beneath it as cut", "TiSi2, with TiGeSi at 0.80 Å beneath it as cut"]}, "method": {"name": "r²SCAN on a slab", "program": "dft", "known_error": "In our r²SCAN tests, work functions were 0.2 eV too low on average and up to 0.7 (37 faces of 16 crystals), and five elements' mean surface energies within 21% of measurement; compounds' are untested."}, "notes": ["The surface stress is rough: in our test on one face of a metal, it went from 0.8 to 1.9 N/m with the mesh and the thickness.", "The cut breaks 26.3 Ti–Si (2.54 to 2.80 Å), 11.3 Si–Si (2.51 to 2.82 Å), 7.5 Ti–Ti (3.21 to 3.22 Å), 3.8 Ge–Si (2.58 to 2.84 Å) and 3.8 Ti–Ge (2.56 to 2.76 Å) bonds per nm², for the two new faces together.", "The slab's two sides differ, so its energy and stress are their means, and any pair of numbers is in the order of the terminations.", "The slab is bare and stoichiometric. A learned potential (PET-OMat) chose its cut and starting positions, from which r²SCAN relaxed it, with its middle held. A reconstruction may have been missed, and no other thickness was tried."], "caution": "Some of these results are doubtful; see the notes after them.", "structure": {"cell": {"a": 8.28, "b": 8.553, "c": 9.618}, "sites": [["Ti", "4a", 0.2494, 0, 0.25], ["Ti", "4b", 0.25, 0.5006, 0], ["Ti", "4c", 0, 0.25, 0.3747], ["Ti", "4c", 0, 0.25, 0.8766], ["Ge", "4a", 0.5862, 0, 0.25], ["Si", "4a", 0.9164, 0, 0.25], ["Si", "8d", 0.0894, 0.0015, 0.0031], ["Si", "8d", 0.1624, 0.2509, 0.1257], ["Si", "8d", 0.1633, 0.2461, 0.6218]], "relaxed_in": "r²SCAN", "starting_structure": "an ordered model of a disordered alloy, made by putting other elements into a structure from the Materials Project or the Crystallography Open Database and relaxing it with the learned potential PET-OMat", "slab": {"atoms": 48, "thickness_A": 12.8, "surface_cell": {"a": 7.65, "b": 7.65, "gamma": 114.5}}}, "values": {"mean_surface_energy_J_per_m2": 1.97, "work_function_eV": [4.07, 4.24], "mean_tensile_surface_stress_averaged_over_directions_N_per_m": 1.7, "outer_atoms_move_out_from_slab_middle_A": [{"Si": {"least": -0.15, "greatest": 0.03}, "Ti": -0.1}, {"Ti": -0.11, "Si": {"least": -0.21, "greatest": 0.07}}]}, "ground_state": {"method": "r²SCAN", "program": "dft", "energy_above_hull_meV_per_atom": 45, "magnetic_order": "none"}, "notes_on_the_results": {"notes": ["Relaxing moves Si atoms by up to 1.1 Å, so the values are of a face that has rearranged, and may no longer end as it was cut.", "Another cut of this face gives 1.96 J/m², as the mean of its two sides.", "Another cut of this face gives 1.98 J/m²."]}, "run_times": {"this_property": ["The learned potential PET-OMat, first guess at the structure, which DFT may not use (24 atoms): 13 s on 4 vCPUs (AMD EPYC).", "The learned potential PET-OMat, screening and relaxations of candidate slabs, 4 runs: from 1.7 min (at most 112 atoms, 1 face) to 3.9 min (at most 112 atoms, 13 faces) on 16 vCPUs, summing to 10 min.", "r²SCAN relaxation in a fixed cell, 6 runs (cell with vacuum): from 65 s (48 atoms, 25 k-points, 6 steps) to 4.8 min (96 atoms, 15 k-points, 13 steps) on 16 vCPUs (AMD EPYC), summing to 17 min.", "r²SCAN single point, 11 runs: from 59 s (24 atoms, 704 k-points) to 4.4 min (120 atoms, 24 k-points, cell with vacuum) on 16 vCPUs (AMD EPYC), summing to 24 min.", "Together these used 14 vCPU-hours.", "These runs were for 6 cuts of its faces together."]}}